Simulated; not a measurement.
{"formula": "RaAg6Cl8", "space_group": "R-3", "property": "electric field gradients and quadrupole couplings", "method": {"name": "r²SCAN+rVV10", "program": "dft", "known_error": "In our tests on 74 crystals, 83 quadrupole couplings of various elements lay typically 10% from the measured ones, and within 25% four times in five, though small ones can be far off."}, "notes": ["The gradients are for atoms at rest. Vzz is the tensor's principal value of largest size. A coupling is the size of eQVzz/h, for the isotope's tabulated quadrupole moment Q (Stone, IAEA, INDC(NDS)-0833, 2021). A site's number counts its element's sites in the structure's order.", "We haven't compared a gradient at Ra with measurement, so the known error doesn't cover it.", "The values leave out spin–orbit coupling.", "The remaining notes are on the crystal's structure and ground state.", "Nearly all the compounds of Ra from which the hull is built are copies of like elements' compounds, so a missing competing phase is likelier than usual.", "r²SCAN+rVV10 puts Cu's and Ag's filled d levels too high, so such a compound's gap is typically 1 to 2 eV too narrow, and can close."], "caution": "Some of these results are doubtful; see the notes after them.", "values": {"sites": {"Ag": {"Vzz_1e21_V_per_m2": 6.6, "asymmetry": 0.89}, "Ra": {"Vzz_1e21_V_per_m2": 0.73, "asymmetry": 0.0}, "Cl1": {"Vzz_1e21_V_per_m2": -7.34, "asymmetry": 0.0, "Vzz_axis": "along c", "isotope": "35Cl", "quadrupole_coupling_size_MHz": 14.5, "highest_NQR_line_MHz": 7.25}, "Cl2": {"Vzz_1e21_V_per_m2": -4.83, "asymmetry": 0.9, "Vzz_axis": "at 82° to its shortest bond (to Ag)", "isotope": "35Cl", "quadrupole_coupling_size_MHz": 9.55, "highest_NQR_line_MHz": 5.38}}}, "structure": {"cell": {"a": 10.911, "c": 10.864}, "sites": [["Ag", "18f", 0.0156, 0.2346, 0.3489], ["Ra", "3a", 0, 0, 0], ["Cl", "6c", 0, 0, 0.3023], ["Cl", "18f", 0.0289, 0.5913, 0.775]], "relaxed_in": "r²SCAN+rVV10", "starting_structure": "a guess, made by putting other elements into another crystal's structure, with its cell estimated from like compounds, by learned potentials and a fit to DFT's volumes"}, "ground_state": {"method": "r²SCAN+rVV10", "program": "dft", "energy_above_hull_meV_per_atom": 42, "magnetic_order": "none"}, "notes_on_the_results": {"notes": ["By Löwdin's projections, Cl1's p orbital along the axis of Vzz holds 1.90 electrons, and the two across it 1.82 each on average; Cl2's p orbital along the axis of Vzz holds 1.90 electrons, and the two across it 1.84 each on average. These counts move charge from anions to cations, so they compare only between sites with like neighbours, and to about 0.03 electron. In our tests an imbalance of under 0.2 electron followed the gradient poorly.", "Where the asymmetry is near 1, Vzz's sign and axis say little."]}, "run_times": {"this_property": ["r²SCAN+rVV10 single point with electric field gradients (15 atoms, 5×5×5 k-mesh): 17 s on 16 vCPUs (Intel Xeon).", "r²SCAN+rVV10 single point (15 atoms, 5×5×5 k-mesh): 25 s on 16 vCPUs (Intel Xeon).", "Together these used 11 vCPU-minutes."]}}